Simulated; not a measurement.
{"formula": "La3Ga4Si4", "space_group": "C2/m", "property": "orbital make-up of the electronic states", "method": {"name": "r²SCAN, with Löwdin's projections of the states", "program": "our DFT code", "known_error": "In our tests on 61 crystals, our DFT code and VASP agreed within 0.05 eV on a centre and 1 point on a share nine times in ten, but another choice of orbitals often changes a share by 10 to 60% of itself, and typically moves a centre by 0.1 eV, or by 0.3 for an early metal's d and 0.7 for a metal's p."}, "notes": ["Our DFT code projects the states on free atoms' orbitals, made orthogonal by Löwdin's method, and our own script averages over energy, so counts and shares are approximate.", "A shell's centre is the mean energy of the middle 80% of its filled states, over all its element's atoms, and its marks are the means around their 10% and 90% points. Its count includes its share of the bonds, so a formally empty shell has one too.", "Energies are from the Fermi level, and states are counted down to −12 eV, or −17 for La 5d, Ga 4s, Ga 4p and Si 3p. A shell may have gaps between its marks, so its centre is a mean and needn't be a level. Weight in a distant band can pull a mark far out, and the centre too.", "Densities of states are of both spins, and are converged to about 5%, except beside narrow peaks and in dips. Those at the Fermi level are averaged over about 0.1 eV, so beside a steep edge they take in its tail.", "The rest of the states lies in shells that aren't named, such as most elements' outer s, or in no orbital, as between the atoms. Most metals' empty p shells aren't projected on, so their neighbours' counts and shares take in part of that weight.", "The d shell of La is wide enough to take in part of the neighbours' states, so its weight in the filled states and at the Fermi level can be too high.", "The f shell of La is empty in the free atom, so its count is mixed in from other states, and its weight in the filled states and at the Fermi level depends much on the projection."], "values": {"filled_shells": {"La 5d": {"electrons_per_atom": 2.1, "centre_eV": -2.57, "lower_mark_eV": -8.0, "upper_mark_eV": -0.4}, "La 4f": {"electrons_per_atom": 0.2, "centre_eV": -1.72, "lower_mark_eV": -5.5, "upper_mark_eV": -0.2}, "Ga 4s": {"electrons_per_atom": 1.0, "centre_eV": -7.65, "lower_mark_eV": -10.7, "upper_mark_eV": -3.3}, "Ga 4p": {"electrons_per_atom": 2.2, "centre_eV": -3.95, "lower_mark_eV": -9.0, "upper_mark_eV": -1.1}, "Si 3p": {"electrons_per_atom": 2.7, "centre_eV": -3.61, "lower_mark_eV": -7.9, "upper_mark_eV": -1.3}}, "states_at_the_fermi_level_per_eV_per_atom": 0.36, "mean_states_per_eV_per_atom_in_ranges_from_the_fermi_level": {"−1.5 to 0 eV": 0.37, "−0.3 to 0 eV": 0.37, "0 to 0.3 eV": 0.38, "0 to 1.5 eV": 0.68}, "shares_at_the_fermi_level_percent": {"La 5d": 39, "Si 3p": 19, "Ga 4p": 15, "La 4f": 9, "Ga 4s": 6, "the rest": 12}, "states_at_the_fermi_level_per_eV_per_atom_of_its_element": {"La 5d": 0.51, "La 4f": 0.12, "Ga 4s": 0.055, "Ga 4p": 0.15, "Si 3p": 0.19}}, "structure": {"cell": {"a": 24.427, "b": 4.309, "c": 4.564, "beta": 100.71}, "sites": [["La", "2a", 0, 0, 0], ["La", "4i", 0.3522, 0, 0.8509], ["Ga", "4i", 0.2006, 0, 0.7043], ["Ga", "4i", 0.4492, 0, 0.4323], ["Si", "4i", 0.0992, 0, 0.5901], ["Si", "4i", 0.2492, 0, 0.2525]], "relaxed_in": "r²SCAN", "starting_structure": "a calculated one from the Alexandria database"}, "ground_state": {"method": "r²SCAN", "program": "our DFT code", "energy_above_hull_meV_per_atom": 116, "magnetic_order": "none"}, "notes_on_the_results": {"notes": ["Within 1.5 eV of the Fermi level the density of states, per eV and atom and averaged over about 0.1 eV, is highest (1.17) at the upper end of that range. Within 1.5 eV of the Fermi level it is lowest (0.30) at −0.70 eV.", "The remaining notes are on the crystal's structure and ground state.", "The crystal's relaxation began in space group P-1 with 11 atoms in the primitive cell, and ended within 0.03 Å of the higher symmetry of space group C2/m."]}, "run_times": {"this_property": ["Our DFT code, r²SCAN single point with density of states (11 atoms, 216 k-points, 1,440-point k-mesh for the density of states): 46 s on 16 vCPUs (AMD EPYC)."]}}